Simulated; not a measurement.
{"series": "Light impurities in θ-TaN, between the sites", "what_changes": "the guest", "about": "These values are gathered from the members' own records, and the series may have further members that aren't given here. A pair of members is compared in the methods that have both. The methods disagree on it if two put it in opposite orders, each by more than any stated margin, and it's otherwise too close to tell if one is within that margin. Signs are counted likewise. A percentage is null where the mean size is within the margin. Agreement between methods doesn't show that they're right.", "quantities": [{"quantity": "the static solution energy from the guest's element, in eV", "methods_and_checks": ["Calculated in VASP, in an ideal crystal, at r²SCAN's structures, which began from learned potentials' searches. The other methods are single points. We found no sound measurement for this sort of guest and host, so these values are unchecked."], "members": [{"member": "H", "note": "The guest's element is taken as H₂ gas.", "r²SCAN": 0.91, "r²SCAN+rVV10": 0.89, "PBEsol": 0.83, "RPBE": 1.07}, {"member": "He", "note": "The guest's element is taken as He gas.", "r²SCAN": 5.15, "r²SCAN+rVV10": 5.12, "PBEsol": 4.93, "RPBE": 5.15}, {"member": "B", "note": "The guest's element is taken as α-rhombohedral B. In its lowest form the guest has taken a host atom's site, and pushed that atom out.", "r²SCAN": 5.55, "r²SCAN+rVV10": 5.59, "PBEsol": 5.06, "RPBE": 5.02}, {"member": "C", "note": "The guest's element is taken as diamond, which is not its standard state.", "r²SCAN": 5.93, "r²SCAN+rVV10": 6.04, "PBEsol": 5.72, "RPBE": 5.41}, {"member": "O", "note": "The guest's element is taken as O₂ gas.", "r²SCAN": 0.11, "r²SCAN+rVV10": 0.04, "PBEsol": 0.33, "RPBE": 0.59}, {"member": "F", "note": "The guest's element is taken as F₂ gas.", "r²SCAN+rVV10": 0.81, "PBEsol": 1.27, "RPBE": 1.53}, {"member": "P", "note": "The guest's element is taken as P₂ gas, which is not its standard state. In its lowest form the guest has taken a host atom's site, and pushed that atom out. Its own record lists a doubt.", "r²SCAN": 6.31, "r²SCAN+rVV10": 6.23, "PBEsol": 6.04, "RPBE": 6.03}, {"member": "S", "note": "The guest's element is taken as S₂ gas, which is not its standard state. In its lowest form the guest has taken a host atom's site, and pushed that atom out. Its own record lists a doubt.", "r²SCAN": 6.15, "r²SCAN+rVV10": 6.05, "PBEsol": 5.86, "RPBE": 6.01}, {"member": "Cl", "note": "The guest's element is taken as Cl₂ gas. In its lowest form the guest has taken a host atom's site, and pushed that atom out. Its own record lists a doubt.", "r²SCAN": 9.14, "r²SCAN+rVV10": 9.04, "PBEsol": 8.89, "RPBE": 9.12}, {"member": "Ar", "note": "The guest's element is taken as Ar gas. In its lowest form the guest has taken a host atom's site, and pushed that atom out. Its own record lists a doubt.", "r²SCAN": 17.08, "r²SCAN+rVV10": 16.99, "PBEsol": 16.47, "RPBE": 16.89}, {"member": "Br", "note": "The guest's element is taken as Br₂ gas, which is not its standard state. In its lowest form the guest has taken a host atom's site, and pushed that atom out. Its own record lists a doubt.", "r²SCAN": 11.79, "r²SCAN+rVV10": 11.69, "PBEsol": 11.36, "RPBE": 11.56}, {"member": "I", "note": "The guest's element is taken as I₂ gas, which is not its standard state. In its lowest form the guest has taken a host atom's site, and pushed that atom out. Its own record lists a doubt.", "r²SCAN": 16.08, "r²SCAN+rVV10": 15.97, "PBEsol": 15.36, "RPBE": 15.4}]}, {"quantity": "the static migration barrier in the easiest direction, in eV", "methods_and_checks": [{"for": ["H"], "about": "Calculated in VASP, in an ideal crystal, at r²SCAN's structures, which began from learned potentials' searches. The other methods are single points. A check against measurements of hydrogen in compounds had too few cases for a verdict."}, {"for": ["He", "F", "P", "S", "Cl", "Ar", "Br", "I"], "about": "Calculated in VASP, in an ideal crystal, at r²SCAN's structures, which began from learned potentials' searches. The other methods are single points. We found no sound measurement for this sort of guest and host, so these values are unchecked."}, {"for": ["B", "C", "O"], "about": "Calculated in VASP, in an ideal crystal, at r²SCAN's structures, which began from learned potentials' searches. The other methods are single points. A check against measurements of B, C, N or O in compounds had too few cases for a verdict."}], "members": [{"member": "H", "r²SCAN": 1.79, "r²SCAN+rVV10": 1.79, "PBEsol": 1.53, "RPBE": 1.63}, {"member": "He", "note": "With vacancies in equilibrium, r²SCAN has at most about 10^-4 of the guests as interstitials at 400 °C.", "r²SCAN": 1.07, "r²SCAN+rVV10": 1.08, "PBEsol": 1.02, "RPBE": 1.11}, {"member": "B", "note": "In its lowest form the guest has taken a host atom's site, and pushed that atom out. With vacancies in equilibrium, r²SCAN has at most about 10^-18 of the guests as interstitials at 400 °C.", "r²SCAN": 0.61, "r²SCAN+rVV10": 0.6, "PBEsol": 0.65, "RPBE": 0.63}, {"member": "C", "note": "With vacancies in equilibrium, r²SCAN has at most about 10^-33 of the guests as interstitials at 400 °C. Its own record lists a doubt.", "r²SCAN": 2.76, "r²SCAN+rVV10": 2.68, "PBEsol": 2.42, "RPBE": 2.48}, {"member": "O", "note": "With vacancies in equilibrium, r²SCAN has at most about 10^-7 of the guests as interstitials at 400 °C. Its own record lists a doubt.", "r²SCAN": 4.23, "r²SCAN+rVV10": 4.18, "PBEsol": 3.55, "RPBE": 3.73}, {"member": "F", "note": "Its own record lists a doubt.", "r²SCAN": 3.83, "r²SCAN+rVV10": 3.8, "PBEsol": 3.24, "RPBE": 3.34}, {"member": "P", "note": "In its lowest form the guest has taken a host atom's site, and pushed that atom out. With vacancies in equilibrium, r²SCAN has at most about 10^-29 of the guests as interstitials at 400 °C. Its own record lists a doubt.", "r²SCAN": 3.9, "r²SCAN+rVV10": 3.88, "PBEsol": 3.46, "RPBE": 3.63}, {"member": "S", "note": "In its lowest form the guest has taken a host atom's site, and pushed that atom out. With vacancies in equilibrium, r²SCAN has at most about 10^-28 of the guests as interstitials at 400 °C. Its own record lists a doubt.", "r²SCAN": 4.94, "r²SCAN+rVV10": 4.94, "PBEsol": 4.45, "RPBE": 4.44}, {"member": "Cl", "note": "In its lowest form the guest has taken a host atom's site, and pushed that atom out. With vacancies in equilibrium, r²SCAN has at most about 10^-25 of the guests as interstitials at 400 °C. Its own record lists a doubt.", "r²SCAN": 4.13, "r²SCAN+rVV10": 4.11, "PBEsol": 3.55, "RPBE": 3.62}, {"member": "Ar", "note": "In its lowest form the guest has taken a host atom's site, and pushed that atom out. With vacancies in equilibrium, r²SCAN has at most about 10^-49 of the guests as interstitials at 400 °C. Its own record lists a doubt.", "r²SCAN": 2.72, "r²SCAN+rVV10": 2.68, "PBEsol": 2.17, "RPBE": 2.37}, {"member": "Br", "note": "In its lowest form the guest has taken a host atom's site, and pushed that atom out. With vacancies in equilibrium, r²SCAN has at most about 10^-27 of the guests as interstitials at 400 °C. Its own record lists a doubt.", "r²SCAN": 5.43, "r²SCAN+rVV10": 5.45, "PBEsol": 5.26, "RPBE": 4.85}, {"member": "I", "note": "In its lowest form the guest has taken a host atom's site, and pushed that atom out. With vacancies in equilibrium, r²SCAN has at most about 10^-51 of the guests as interstitials at 400 °C. Its own record lists a doubt.", "r²SCAN+rVV10": 5.58, "PBEsol": 5.12, "RPBE": 4.95}]}, {"quantity": "log₁₀ of a lone interstitial's diffusivity in m²/s, in the fastest direction at 400 °C, by transition-state theory with the guest's own vibrations", "methods_and_checks": [{"for": ["H"], "about": "Calculated in VASP, in an ideal crystal, at r²SCAN's structures, which began from learned potentials' searches. The other methods are single points. A check against measurements of hydrogen in compounds had too few cases for a verdict."}, {"for": ["He", "F", "P", "S", "Cl", "Ar", "Br", "I"], "about": "Calculated in VASP, in an ideal crystal, at r²SCAN's structures, which began from learned potentials' searches. The other methods are single points. We found no sound measurement for this sort of guest and host, so these values are unchecked."}, {"for": ["B", "C", "O"], "about": "Calculated in VASP, in an ideal crystal, at r²SCAN's structures, which began from learned potentials' searches. The other methods are single points. A check against measurements of B, C, N or O in compounds had too few cases for a verdict."}], "members": [{"member": "H", "r²SCAN": -18.1, "r²SCAN+rVV10": -18.1, "PBEsol": -16.1, "RPBE": -16.9}, {"member": "He", "note": "With vacancies in equilibrium, r²SCAN has at most about 10^-4 of the guests as interstitials at 400 °C.", "r²SCAN": -13.8, "r²SCAN+rVV10": -13.9, "PBEsol": -13.4, "RPBE": -14.0}, {"member": "B", "note": "In its lowest form the guest has taken a host atom's site, and pushed that atom out. With vacancies in equilibrium, r²SCAN has at most about 10^-18 of the guests as interstitials at 400 °C.", "r²SCAN": -11.3, "r²SCAN+rVV10": -11.0, "PBEsol": -10.8, "RPBE": -11.4}, {"member": "C", "note": "With vacancies in equilibrium, r²SCAN has at most about 10^-33 of the guests as interstitials at 400 °C. Its own record lists a doubt.", "r²SCAN": -26.9, "r²SCAN+rVV10": -26.4, "PBEsol": -24.3, "RPBE": -25.0}, {"member": "O", "note": "With vacancies in equilibrium, r²SCAN has at most about 10^-7 of the guests as interstitials at 400 °C. Its own record lists a doubt.", "r²SCAN": -37.4, "r²SCAN+rVV10": -37.1, "PBEsol": -32.4, "RPBE": -33.7}, {"member": "F", "note": "Its own record lists a doubt.", "r²SCAN": -34.5, "r²SCAN+rVV10": -34.3, "PBEsol": -30.1, "RPBE": -30.9}, {"member": "P", "note": "In its lowest form the guest has taken a host atom's site, and pushed that atom out. With vacancies in equilibrium, r²SCAN has at most about 10^-29 of the guests as interstitials at 400 °C. Its own record lists a doubt.", "r²SCAN": -35.3, "r²SCAN+rVV10": -35.2, "PBEsol": -32.2, "RPBE": -33.3}, {"member": "S", "note": "In its lowest form the guest has taken a host atom's site, and pushed that atom out. With vacancies in equilibrium, r²SCAN has at most about 10^-28 of the guests as interstitials at 400 °C. Its own record lists a doubt.", "r²SCAN": -43.8, "r²SCAN+rVV10": -43.7, "PBEsol": -40.1, "RPBE": -40.0}, {"member": "Cl", "note": "In its lowest form the guest has taken a host atom's site, and pushed that atom out. With vacancies in equilibrium, r²SCAN has at most about 10^-25 of the guests as interstitials at 400 °C. Its own record lists a doubt.", "r²SCAN": -37.8, "r²SCAN+rVV10": -37.6, "PBEsol": -33.4, "RPBE": -33.9}, {"member": "Ar", "note": "In its lowest form the guest has taken a host atom's site, and pushed that atom out. With vacancies in equilibrium, r²SCAN has at most about 10^-49 of the guests as interstitials at 400 °C. Its own record lists a doubt.", "r²SCAN": -27.4, "r²SCAN+rVV10": -27.1, "PBEsol": -23.3, "RPBE": -24.8}, {"member": "Br", "note": "In its lowest form the guest has taken a host atom's site, and pushed that atom out. With vacancies in equilibrium, r²SCAN has at most about 10^-27 of the guests as interstitials at 400 °C. Its own record lists a doubt.", "r²SCAN": -47.0, "r²SCAN+rVV10": -47.3, "PBEsol": -46.5, "RPBE": -43.3}, {"member": "I", "note": "In its lowest form the guest has taken a host atom's site, and pushed that atom out. With vacancies in equilibrium, r²SCAN has at most about 10^-51 of the guests as interstitials at 400 °C. Its own record lists a doubt.", "r²SCAN+rVV10": -48.7, "PBEsol": -45.3, "RPBE": -44.0}]}]}